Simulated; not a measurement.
{"formula": "Ba2AgBiO6", "space_group": "Fm-3m", "property": "band gap", "method": {"name": "HSE06, without phonons or spin–orbit coupling, but for the values that name the coupling", "program": "dft", "known_error": "In our tests HSE06 closed several narrow gaps, of up to 0.3 eV, and an optical one of 0.75 eV. A zero can also be false where the real crystal has a lower symmetry."}, "notes": ["The calculation keeps the crystal's symmetry, so it could miss a gap that needs orbitals or charges to order, or atoms to pair."], "caution": "The crystal's structure or ground state is in some doubt; see the notes after the results.", "structure": {"cell": {"a": 8.435}, "sites": [["Ag", "4a", 0, 0, 0], ["Ba", "8c", 0.25, 0.25, 0.25], ["Bi", "4b", 0.5, 0.5, 0.5], ["O", "24e", 0.2506, 0, 0]], "relaxed_in": "r²SCAN", "starting_structure": "a calculated one from the Open Quantum Materials Database"}, "values": {"band_gap_eV": 0.0, "band_gap_with_spin_orbit_eV": 0.0}, "ground_state": {"method": "r²SCAN", "program": "dft", "energy_above_hull_meV_per_atom": 45, "band_gap_eV": 0.0, "band_gap_with_spin_orbit_eV": 0.0, "magnetic_order": "none"}, "notes_on_the_results": {"notes": ["When HSE06 is made self-consistent with spin–orbit coupling, there is still no gap.", "The remaining notes are on the crystal's structure and ground state.", "By the formula's charges, there are holes on its Ag or its anions, which r²SCAN may spread too far. So the real crystal may have moments or a gap, as most other salts with such holes do in our calculations."]}, "run_times": {"this_property": ["HSE06 single point with band energies (10 atoms, 5×5×5 k-mesh, bands at 8 k-points): 29 s on 16 vCPUs (Intel Xeon).", "HSE06 single point (10 atoms, 5×5×5 k-mesh): 35 s on 16 vCPUs (Intel Xeon).", "r²SCAN+SOC single point with band energies (10 atoms, 6×6×6 k-mesh, with a search for the band edges over many further k-points): 16 s on 16 vCPUs (Intel Xeon).", "HSE06+SOC single point with band energies (10 atoms, 5×5×5 k-mesh, bands at 4 k-points): 4.9 min on 16 vCPUs (Intel Xeon).", "Together these used 99 vCPU-minutes."]}}